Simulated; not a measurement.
{"formula": "Sr3In2GeSi", "space_group": "Imm2", "property": "Bader charges", "method": {"name": "r²SCAN, with Bader's analysis of the density", "program": "our DFT code", "known_error": "In our tests on over 100 crystals, our DFT code's and VASP's mean charges of an element differed by 0.01 e in the median, and by about 0.3 e at most, in perchlorates, where our DFT code's match a calculation with all the electrons."}, "notes": ["A Bader charge is not an oxidation state: in a salt it's usually smaller, and in an alloy it also counts how the atoms share the space.", "Our own script averages the atoms' charges, and gives any maximum of the density on a bond between two like atoms of a non-metal or metalloid to those atoms.", "Electrons between the atoms, as in an electride, count as an atom's unless the density has a maximum there."], "values": {"mean_charges_e": {"Sr": 1.35, "In": -0.56, "Ge": -1.47, "Si": -1.45}, "mean_basin_volumes_Å3": {"Sr": 22.1, "In": 32.8, "Ge": 40.7, "Si": 40.2}}, "structure": {"cell": {"a": 4.36, "b": 4.882, "c": 19.999}, "sites": [["Sr", "2a", 0, 0, 0], ["Sr", "2a", 0, 0, 0.3731], ["Sr", "2b", 0, 0.5, 0.6856], ["In", "2b", 0, 0.5, 0.1162], ["In", "2b", 0, 0.5, 0.2556], ["Ge", "2a", 0, 0, 0.835], ["Si", "2a", 0, 0, 0.5399]], "relaxed_in": "r²SCAN", "starting_structure": "a calculated one from the Open Quantum Materials Database"}, "ground_state": {"method": "r²SCAN", "program": "our DFT code", "energy_above_hull_meV_per_atom": 53, "magnetic_order": "none"}, "run_times": {"this_property": ["Our DFT code, r²SCAN single point with Bader charges (7 atoms, 480 k-points): 34 s on 4 vCPUs (AMD EPYC)."]}}